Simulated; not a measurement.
{"formula": "ScNi2As2", "space_group": "P4/nmm", "property": "Bader charges", "method": {"name": "r²SCAN, with Bader's analysis of the density", "program": "our DFT code", "known_error": "In our tests on over 100 crystals, our DFT code's and VASP's mean charges of an element differed by 0.01 e in the median, and by about 0.3 e at most, in perchlorates, where our DFT code's match a calculation with all the electrons."}, "notes": ["Sites are numbered by element in the order of the structure's list, and are given only where an element's atoms differ by 0.05 e or more.", "A Bader charge is not an oxidation state: in a salt it's usually smaller, and in an alloy it also counts how the atoms share the space.", "Our own script averages the atoms' charges, and gives any maximum of the density on a bond between two like atoms of a non-metal or metalloid to those atoms.", "Electrons between the atoms, as in an electride, count as an atom's unless the density has a maximum there."], "values": {"mean_charges_e": {"Sc": 1.63, "Ni": -0.23, "As": -0.59}, "charges_of_unlike_sites_e": {"Ni1": -0.15, "Ni2": -0.3, "As1": -0.29, "As2": -0.88}, "mean_basin_volumes_Å3": {"Sc": 11.7, "Ni": 13.1, "As": 18.6}}, "structure": {"origin_choice": 2, "cell": {"a": 3.889, "c": 9.926}, "sites": [["Sc", "2c", 0.25, 0.25, 0.2262], ["Ni", "2a", 0.75, 0.25, 0], ["Ni", "2c", 0.25, 0.25, 0.6362], ["As", "2b", 0.75, 0.25, 0.5], ["As", "2c", 0.25, 0.25, 0.8644]], "relaxed_in": "r²SCAN", "starting_structure": "a calculated one from the Alexandria database"}, "ground_state": {"method": "r²SCAN", "program": "our DFT code", "energy_above_hull_meV_per_atom": 123, "magnetic_order": "none"}, "run_times": {"this_property": ["Our DFT code, r²SCAN single point with Bader charges (10 atoms, 588 k-points): 46 s on 4 vCPUs (Intel Xeon)."]}}